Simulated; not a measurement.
{"material": "amorphous Nb₆₃La₃₇ oxide", "family": "optical oxide films and glasses", "design": {"base": "La", "second": "Nb", "second_percent": 63, "third": null, "third_percent": 0, "fourth": null, "fourth_percent": 0}, "nominal_atomic_percent": {"La": 11.82, "Nb": 20.13, "O": 68.05}, "method": "One cell of this glass, which learned potentials quenched from the melt and DFT then relaxed. One cell's values scatter about the glass's. Springs kept the hot anions from pairing. So fast a quench leaves more disorder than a real glass has, and the composition may really crystallise or unmix. VASP then calculated the cells in r²SCAN+rVV10 at one k-point, without spin. A cell counts as relaxed if no force is over 0.15 eV/Å. A learned potential proposes how the ions follow a strain or a field, and directions in which it slides are pinned. That can leave one cell's modulus a fifth too high. The moduli are Voigt's averages, an upper bound. Neighbours are counted within 1.32 times the cation's usual distance to its three nearest anions, and their means are over the cations. The mean bond length averages each kind of bond's median. The formation energy is from the elements' crystals and molecules, whose runs had their own cutoff and k-meshes, with no correction. The electrons' responses are plain r²SCAN's. The spectrum is of independent electrons on a finer mesh, with the empty bands raised by HSE06's shift. Tauc's line is fitted where α is 30,000 to 200,000 per cm, and no gap is given where it ends well below the cells' lowest transitions. The index is at 633 nm, from ε∞ in a finite field, with that spectrum's dispersion.", "check_against_measurements": {"summary": "Against measurements on dense films and bulk glasses of oxides and oxynitrides, this method's mean error, and its root-mean-square error in a change, were: density 1% low and 5% (45 cases); Young's modulus 18% low and 21% (29 cases); index 1% high and 3% (34 cases); dielectric constant κ 3% low and 37% (76 cases); Tauc gap 13% low and 23% (31 cases, and 1 with no value). Over amorphous materials of all sorts, they were 1% high and 2% for 50 bond lengths, and 1% high and 13% for 53 coordination numbers. No formation energy or thermal conductivity was compared.", "properties": {"density": {"bar": "met", "least_change_taken_as_resolved": "12%"}, "Young's modulus": {"bar": "missed, with an error in a change of 21% (23% among films), against a bar of 11% and 64% for predicting no change", "least_change_taken_as_resolved": "26%"}, "refractive index": {"bar": "missed, with an error in a change of 4.1% among films, against a bar of 3.5% and 19% for predicting no change", "least_change_taken_as_resolved": "7%"}, "dielectric constant κ": {"bar": "missed, with an error in a change of 37% (45% among films), against a bar of 15% and 90% for predicting no change", "least_change_taken_as_resolved": "57%"}, "Tauc gap": {"bar": "missed, with an error in a change of 23%, against a bar of 9% and 39% for predicting no change", "least_change_taken_as_resolved": "26%"}, "mean bond length": {"bar": "missed, with an error in a change of 2.7% among films, against a bar of 2% and 22% for predicting no change", "least_change_taken_as_resolved": "4%"}, "mean coordination number": {"bar": "missed, with an error in a change of 13% (15% among films), against a bar of 10% and 69% for predicting no change", "least_change_taken_as_resolved": "17%"}}}, "known_limit": "In the comparison with measurements, five of nine films with much La or Zr had a calculated κ of 1.6 to 1.8 times the measured one, though two of LaLuO₃ had a third too little. So a rise in κ that comes from adding either may not be real.", "atoms_in_the_cell": {"La": 11, "Nb": 21, "O": 69}, "density_g_per_cm3": 5.227, "youngs_modulus_gpa": 62.314, "mean_coordination": 6.281, "mean_bond_length_angstrom": 2.183, "formation_energy_ev_per_atom": -3.192, "bulk_modulus_gpa": 68.731, "shear_modulus_gpa": 23.098, "failures": [], "structure_from_the_learned_potential": {"cubic_cell_side_angstrom": 11.415, "positions_angstrom": {"La": [[7.467, 6.647, 8.85], [1.482, 10.17, 0.185], [1.901, 4.997, 7.558], [5.857, 10.553, 8.419], [9.17, 2.591, 5.17], [4.96, 2.598, 10.024], [8.019, 8.602, 2.884], [0.334, 8.304, 8.355], [3.14, 2.246, 5.901], [4.827, 6.369, 2.642], [8.437, 0.349, 0.284]], "Nb": [[3.222, 1.653, 2.315], [8.337, 9.374, 6.56], [1.532, 4.221, 3.463], [11.363, 11.284, 6.01], [5.713, 4.088, 6.837], [1.038, 8.837, 4.273], [8.166, 2.814, 8.704], [9.214, 5.22, 2.653], [4.66, 7.492, 6.546], [2.583, 5.784, 10.792], [10.476, 4.94, 10.569], [9.841, 8.298, 11.347], [0.045, 0.812, 2.715], [6.411, 11.338, 3.941], [6.527, 2.802, 2.589], [9.752, 6.462, 5.969], [3.802, 10.547, 5.204], [11.284, 2.042, 8.951], [5.464, 8.973, 11.359], [0.62, 6.857, 1.972], [2.205, 0.232, 8.571]], "O": [[9.656, 5.065, 4.613], [4.905, 2.527, 7.597], [3.799, 9.65, 0.127], [2.307, 5.858, 2.788], [9.83, 1.441, 3.088], [7.252, 1.615, 4.186], [5.616, 6.057, 7.453], [1.275, 4.141, 5.238], [0.419, 7.973, 0.366], [2.945, 7.007, 6.9], [4.384, 9.409, 6.842], [7.384, 9.991, 4.855], [1.936, 9.909, 9.167], [7.126, 1.506, 9.543], [11.321, 4.998, 2.7], [10.458, 9.476, 10.083], [1.691, 2.28, 7.9], [7.716, 6.244, 2.797], [10.056, 7.074, 1.871], [11.002, 0.189, 1.069], [6.514, 10.467, 10.899], [1.906, 6.727, 9.383], [1.101, 0.903, 10.058], [3.235, 3.266, 3.536], [9.45, 8.131, 7.52], [9.216, 9.588, 1.133], [0.957, 5.46, 0.388], [2.931, 0.539, 4.264], [9.733, 1.87, 10.043], [2.131, 0.203, 1.873], [9.036, 4.48, 9.487], [9.078, 7.983, 5.01], [7.567, 2.717, 6.956], [1.548, 8.541, 2.402], [0.204, 10.557, 3.824], [3.847, 4.441, 6.404], [0.392, 9.33, 6.097], [1.137, 2.47, 2.523], [3.844, 6.644, 0.371], [0.217, 7.201, 4.057], [9.583, 11.06, 5.803], [5.591, 8.239, 9.637], [6.642, 4.091, 8.913], [2.775, 8.856, 4.815], [6.789, 8.452, 7.087], [4.865, 10.119, 3.714], [0.332, 3.867, 9.585], [3.94, 0.527, 9.164], [7.215, 10.905, 2.346], [8.458, 5.658, 6.93], [9.579, 4.649, 0.77], [5.569, 4.262, 2.106], [8.188, 7.598, 10.887], [6.015, 8.117, 1.56], [2.338, 11.337, 6.652], [5.216, 0.267, 5.767], [8.032, 10.671, 7.812], [10.034, 2.609, 7.599], [10.494, 6.667, 9.987], [0.188, 1.462, 5.105], [8.305, 3.601, 2.943], [11.412, 0.239, 7.875], [5.079, 7.192, 4.804], [3.664, 2.262, 0.683], [5.103, 1.371, 2.894], [11.364, 6.309, 6.935], [3.321, 4.4, 9.827], [6.137, 3.928, 5.093], [6.986, 2.13, 0.965]]}}, "structure_relaxed_by_dft": {"cubic_cell_side_angstrom": 11.334, "positions_angstrom": {"La": [[7.454, 6.604, 8.824], [1.499, 10.075, 0.164], [1.927, 4.946, 7.489], [5.86, 10.484, 8.415], [9.072, 2.574, 5.103], [4.981, 2.589, 9.987], [7.962, 8.541, 2.898], [0.307, 8.221, 8.309], [3.238, 2.242, 5.842], [4.777, 6.339, 2.685], [8.458, 0.388, 0.377]], "Nb": [[3.16, 1.608, 2.297], [8.286, 9.305, 6.531], [1.508, 4.176, 3.456], [11.288, 11.224, 5.942], [5.761, 4.112, 6.757], [0.986, 8.736, 4.276], [8.153, 2.809, 8.645], [9.145, 5.159, 2.615], [4.639, 7.479, 6.547], [2.587, 5.757, 10.718], [10.424, 4.883, 10.51], [9.757, 8.261, 11.291], [0.009, 0.783, 2.659], [6.328, 11.258, 3.909], [6.44, 2.804, 2.56], [9.646, 6.379, 5.945], [3.736, 10.457, 5.169], [11.248, 2.039, 8.868], [5.459, 8.903, 11.302], [0.627, 6.8, 1.944], [2.205, 0.211, 8.485]], "O": [[9.594, 5.009, 4.57], [4.921, 2.568, 7.524], [3.829, 9.665, 0.141], [2.286, 5.816, 2.774], [9.642, 1.308, 2.908], [7.169, 1.602, 4.164], [5.582, 6.036, 7.449], [1.268, 4.072, 5.234], [0.453, 7.896, 0.333], [2.915, 6.985, 6.862], [4.326, 9.398, 6.826], [7.285, 9.917, 4.859], [1.956, 9.806, 9.071], [7.118, 1.487, 9.469], [11.228, 4.912, 2.668], [10.391, 9.437, 10.029], [1.708, 2.268, 7.811], [7.65, 6.188, 2.793], [9.986, 6.989, 1.813], [10.96, 0.196, 0.974], [6.531, 10.379, 10.844], [1.868, 6.671, 9.314], [1.136, 0.887, 9.976], [3.217, 3.254, 3.48], [9.328, 7.983, 7.511], [9.258, 9.536, 1.231], [0.96, 5.388, 0.396], [2.871, 0.549, 4.215], [9.721, 1.953, 10.014], [2.07, 0.152, 1.881], [9.011, 4.483, 9.365], [9.036, 7.937, 4.996], [7.512, 2.725, 6.892], [1.522, 8.474, 2.399], [0.187, 10.466, 3.804], [3.887, 4.448, 6.282], [0.337, 9.237, 6.08], [1.107, 2.437, 2.489], [3.797, 6.684, 0.385], [0.176, 7.098, 4.033], [9.505, 10.952, 5.768], [5.522, 8.174, 9.57], [6.635, 4.082, 8.884], [2.736, 8.754, 4.793], [6.707, 8.425, 7.058], [4.779, 10.059, 3.66], [0.382, 3.875, 9.482], [3.943, 0.549, 9.043], [7.151, 10.814, 2.323], [8.302, 5.548, 6.831], [9.482, 4.537, 0.749], [5.496, 4.259, 2.04], [8.054, 7.658, 10.867], [5.959, 8.07, 1.619], [2.239, 11.245, 6.541], [5.126, 0.31, 5.719], [8.05, 10.574, 7.823], [9.972, 2.566, 7.525], [10.356, 6.629, 9.977], [0.072, 1.47, 4.975], [8.238, 3.541, 2.897], [11.324, 0.239, 7.82], [5.096, 7.208, 4.812], [3.632, 2.181, 0.656], [5.048, 1.364, 2.879], [11.246, 6.203, 6.917], [3.37, 4.389, 9.77], [6.155, 3.964, 4.991], [6.883, 2.132, 0.928]]}}, "run_times": ["melt and quench on the learned potential PET-MAD-S 1.6 (with VASP's single points, to correct its pressure), 6 runs (100 to 101 atoms): 5,228 to 6,648 s each on 4 vCPUs (AMD EPYC).", "r²SCAN+rVV10 relaxation in VASP, 6 runs (100 to 101 atoms): 658 to 4,315 s each on 16 vCPUs (AMD EPYC, Intel Xeon).", "r²SCAN response to a field in VASP, 4 runs (100 atoms): 2,566 to 4,754 s each on 16 vCPUs (AMD EPYC, Intel Xeon).", "r²SCAN+rVV10 force constants in VASP, 4 runs (100 atoms): 746 to 1,224 s each on 16 vCPUs (AMD EPYC, Intel Xeon).", "r²SCAN+rVV10 elastic constants in VASP, 6 runs (100 to 101 atoms): 1,189 to 2,476 s each on 16 vCPUs (AMD EPYC, Intel Xeon).", "HSE06 levels in VASP, 4 runs (100 atoms): 353 to 667 s each on 16 vCPUs (AMD EPYC, Intel Xeon).", "r²SCAN optical spectrum in VASP, 4 runs (100 atoms): 784 to 1,145 s each on 16 vCPUs (AMD EPYC, Intel Xeon).", "r²SCAN response to a field in VASP (again, by damped steps, as the Born charges had missed their sum rule) (100 atoms): 6,274 s on 16 vCPUs (AMD EPYC)."]}